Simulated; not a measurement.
{"material": "HfO2 with Ba on 6.25% of the cation sites and compensating vacancies on 3.12% of the O sites, as a (111) film at 0% biaxial strain", "series": ["HfO2 with n Ba on cation sites and n anion vacancies, in a cell of 32 formula units, as a (111) film at 0% strain: the number n changes", "Fluorite oxides with 2 Ba on cation sites and 2 anion vacancies, in a cell of 32 formula units, as a (111) film at 0% strain: the host changes", "HfO2 with 2 X on cation sites and 2 anion vacancies, in a cell of 32 formula units, as a (111) film at 0% strain: the element X changes", "HfO2 with 2 Ba on cation sites and 2 anion vacancies, in a cell of 32 formula units, as a (111) film: the strain changes"], "method": "Plane-wave PAW DFT in our DFT code, with static nuclei, in a neutral periodic cell of 32 formula units, Hf30Ba2O62. Structures were searched with the learned potential PET-MAD, which also proposed the steps, and relaxed on r²SCAN+rVV10's forces at the k-point (¼, ¼, ¼). Values in r²SCAN, PBEsol and LDA are each relaxed again in that functional, on its own lattice, and HSE06's are single points on the r²SCAN+rVV10 structures. Energies, gaps and charges are taken on four k-points that include Γ, after a search for lower electronic states, which also tries spin in the main method, and in the others if the gap is narrow. A gap is between the last filled and the first empty level there, a defect's included. The smooth cutoff is centred at 570 eV, or 510 eV in HSE06. The film is a bulk cell with no surfaces, whose plane is held at this strain from the same composition's stress-free polar phase (positive is tensile). It can stretch and shear out of that plane. The polar phase's long axis is a, its polar and spacer layers alternate along b, and its polar axis is c. Space groups are those of the pure oxides. Each phase was tested for a plateau by relaxing its atoms further, towards 0.001 eV/Å, and then its cell if they moved, and any fall of over 0.5 meV per formula unit was kept. The cations are in one fixed quasi-random arrangement. Coordinations are Hoppe's effective ones, with their weighted bond lengths. PET-MAD tried each compensating vacancy or guest anion on each site in turn, separately in each stress-free phase. With several such vacancies that reaches only a few of their arrangements, so a phase's lowest one may lie several to tens of meV per formula unit under the one that is given. The search for the tetragonal phase leans against forms in which Hf and Zr lose their eighth bond, and of two searches for a sevenfold phase, one that keeps it whole is preferred to one that half collapses. Each rival phase is clamped to the same plane, in the lowest of the orientations that fit it best. The polar phase has the film's named orientation, and is listed again in its own lowest one, which is the fair match for its rivals. Lattices are in the first one's axes. The orientations that are tried follow the pure phase's shape and symmetry, so with dopants or vacancies an untried one can lie lower. The other methods keep the main one's orientations, which needn't be their lowest, as the functionals differ in how far they favour a denser one. A phase that wasn't found may last in an orientation that fits less well. Two cells' levels are lined up by the mean electrostatic potential at their O atoms. There is no vibrational, surface or interface energy.", "known_errors": ["The checks against measurements give mean differences, for r²SCAN+rVV10 unless another method is named. Our marks were set beforehand. A value's is in brackets, and changes between compositions or stresses have to be within 50% of their size, with 80% going the right way.", "The polar phase's lattice constants, against measured ones of HfO2 with Ce, Y or Zr and of ZrO2: 0.6% off on 16 values (mark 1%). This met our marks.", "The HSE06 gap, against a film of Hf0.5Zr0.5O2: 6% too high on 1 value (mark 10%). This met our marks.", "The tetragonal phase's energy over the monoclinic's at 0 K, against the heats of that change in hot HfO2 and ZrO2: 28% too high on 2 values (mark 30%); the change is 98% off. This missed our marks.", "Whether the dopants with which one lab found a high remanent polarisation (Y, La, Sr, Ba, Nd, Sm and Er) favour polar over monoclinic HfO2, at 6.25%, more than those with a low one (Al, Ga, In, Mg, Co and Ni): 42 of 42 pairs go the right way. This met our marks. The order within either group wasn't tested.", "Which way HfO2's phases move with more Y, Sr, Ba, Mg or Ce, against experiment: 5 of 6 go the right way. This met our marks. The wrong one is Mg's.", "Other dopants weren't checked, nor the effects of vacancies or strain.", "VASP's r²SCAN+rVV10 differs by 6% on 23 energies (of 36 meV per formula unit on average).", "In undoped crystals, on 33 energies (of 47 meV per formula unit on average), the differences from the RPA are 6% for r²SCAN+rVV10, 33% for r²SCAN, 13% for PBEsol, 35% for LDA and 50% for HSE06.", "A doped cell's stress-free phases are searched twice, the second time harder. So a lower form may remain.", "Another quasi-random arrangement of the dopants changed 84 energies between phases by 24% on average, and 28 meV per formula unit at most."], "doubts": ["Some of these results are doubtful; see the notes after them."], "energy_over_the_polar_phase_meV_per_formula_unit": {"monoclinic (P2₁/c)": {"r²SCAN+rVV10": 25.2, "PBEsol": 14.6, "LDA": 32.9, "HSE06": -7.8, "methods_agree_on_the_sign": "no"}, "antipolar orthorhombic (Pbca)": {"r²SCAN+rVV10": -26.9, "r²SCAN": -23.8, "PBEsol": -23.5, "LDA": -25.1, "HSE06": -23.7, "methods_agree_on_the_sign": "yes"}, "tetragonal (P4₂/nmc)": {"methods_agree_on_the_sign": "no"}, "best-oriented polar": {"r²SCAN+rVV10": 0.0, "r²SCAN": 0.0, "PBEsol": 0.0, "LDA": 0.0, "HSE06": 0.0, "methods_agree_on_the_sign": "too close to tell"}}, "lowest_of_these": {"r²SCAN+rVV10": "antipolar", "r²SCAN": "antipolar", "PBEsol": "antipolar", "LDA": "antipolar", "HSE06": "antipolar"}, "changes": {"from": "HfO2 with Ba on 6.25% of the cation sites and compensating vacancies on 3.12% of the O sites, stress-free", "the monoclinic (P2₁/c) phase's energy over that of the polar phase in the film's named orientation, in meV per formula unit": {"r²SCAN+rVV10": 21.1, "r²SCAN": 20.0, "PBEsol": 26.6, "LDA": 30.0, "HSE06": 18.6, "methods_agree_on_the_sign": "yes"}, "the antipolar orthorhombic (Pbca) phase's energy over that of the polar phase in the film's named orientation, in meV per formula unit": {"r²SCAN+rVV10": 0.4, "r²SCAN": 0.4, "PBEsol": 0.3, "LDA": 0.3, "methods_agree_on_the_sign": "too close to tell"}, "the tetragonal (P4₂/nmc) phase's energy over that of the polar phase in the film's named orientation, in meV per formula unit": {"r²SCAN+rVV10": 5.0, "methods_agree_on_the_sign": "yes", "note": "In the other case the tetragonal cell has lost many of its eighth bonds."}, "the polar phase's gap, in eV": {"r²SCAN+rVV10": 0.0, "r²SCAN": 0.0, "PBEsol": 0.0, "LDA": 0.0, "HSE06": 0.0, "methods_agree_on_the_sign": "too close to tell"}, "the polar phase's last filled and first empty levels, in eV": {"HSE06": [0.0, 0.0]}}, "phases": {"polar orthorhombic (Pca2₁)": {"search": "PET-MAD relaxed 17 starts, of which 17 kept this phase, and r²SCAN+rVV10 refined 1.", "r²SCAN+rVV10": {"a_b_c_A": [5.28, 5.011, 5.101], "volume_per_cation_site_A3": 33.73, "by_element": {"Ba": {"coordination": 6.7, "bond_A": 2.599, "bader_charge_e": 1.53}, "Hf": {"coordination": 6.5, "bond_A": 2.125, "bader_charge_e": 2.72}, "O": {"coordination": 3.2, "bond_A": 2.125, "bader_charge_e": -1.36}}, "mean_anion_shifts_from_fluorite_A": {"tetragonal_along_a": 0.354, "polar_along_c": 0.295, "antipolar_along_c": 0.299}, "mean_stress_in_the_plane_GPa": -0.2, "rms_shift_from_the_pure_phase_A": 0.19}, "r²SCAN": {"a_b_c_A": [5.296, 5.028, 5.119]}, "PBEsol": {"a_b_c_A": [5.274, 5.014, 5.1]}, "LDA": {"a_b_c_A": [5.227, 4.97, 5.051]}, "gap_eV": {"r²SCAN+rVV10": 4.37, "r²SCAN": 4.41, "PBEsol": 3.81, "LDA": 3.78, "HSE06": 5.44}, "lowest_sites_found": [{"what": "anion vacancy", "bonded_sites": ["Ba", "Hf", "Hf"], "nearest_dopant_A": 2.0, "nearest_vacancy_A": 6.9}, {"what": "anion vacancy", "bonded_sites": ["Ba", "Hf", "Hf"], "nearest_dopant_A": 2.0, "nearest_vacancy_A": 6.9}]}, "monoclinic (P2₁/c)": {"search": "PET-MAD relaxed 19 starts, of which 19 kept this phase, and r²SCAN+rVV10 refined 2.", "r²SCAN+rVV10": {"a_b_c_A": [5.079, 5.176, 5.389], "angles_deg": [85.2, 89.0, 90.4], "volume_per_cation_site_A3": 35.29, "by_element": {"Ba": {"coordination": 6.6, "bond_A": 2.611, "bader_charge_e": 1.55}, "Hf": {"coordination": 6.1, "bond_A": 2.108, "bader_charge_e": 2.72}, "O": {"coordination": 3.1, "bond_A": 2.112, "bader_charge_e": -1.36}}, "mean_stress_in_the_plane_GPa": 1.1}, "r²SCAN": {"a_b_c_A": [5.089, 5.198, 5.419], "angles_deg": [85.1, 89.0, 90.4]}, "PBEsol": {"a_b_c_A": [5.078, 5.182, 5.394], "angles_deg": [85.1, 88.9, 90.4]}, "LDA": {"a_b_c_A": [5.04, 5.126, 5.317], "angles_deg": [85.5, 89.1, 90.4]}, "gap_eV": {"r²SCAN+rVV10": 4.28, "r²SCAN": 4.27, "PBEsol": 3.72, "LDA": 3.77, "HSE06": 5.35}, "last_filled_and_first_empty_levels'_shifts_from_the_polar_phase_eV": {"HSE06": [-0.08, -0.18]}, "lowest_sites_found": [{"what": "anion vacancy", "bonded_sites": ["Ba", "Hf", "Hf"], "nearest_dopant_A": 2.0, "nearest_vacancy_A": 6.1}, {"what": "anion vacancy", "bonded_sites": ["Ba", "Hf", "Hf"], "nearest_dopant_A": 2.0, "nearest_vacancy_A": 6.1}]}, "antipolar orthorhombic (Pbca)": {"search": "PET-MAD relaxed 20 starts, of which 20 kept this phase, and r²SCAN+rVV10 refined 2.", "r²SCAN+rVV10": {"a_b_c_A": [5.276, 4.991, 5.115], "angles_deg": [90.1, 89.9, 90.3], "volume_per_cation_site_A3": 33.67, "by_element": {"Ba": {"coordination": 7.1, "bond_A": 2.626, "bader_charge_e": 1.53}, "Hf": {"coordination": 6.6, "bond_A": 2.128, "bader_charge_e": 2.72}, "O": {"coordination": 3.3, "bond_A": 2.128, "bader_charge_e": -1.36}}, "mean_stress_in_the_plane_GPa": 1.0}, "r²SCAN": {"a_b_c_A": [5.29, 5.01, 5.133], "angles_deg": [90.1, 89.9, 90.3]}, "PBEsol": {"a_b_c_A": [5.272, 4.994, 5.113], "angles_deg": [90.1, 89.9, 90.3]}, "LDA": {"a_b_c_A": [5.227, 4.949, 5.065], "angles_deg": [90.1, 89.9, 90.2]}, "gap_eV": {"r²SCAN+rVV10": 4.6, "r²SCAN": 4.64, "PBEsol": 4.05, "LDA": 4.0, "HSE06": 5.74}, "last_filled_and_first_empty_levels'_shifts_from_the_polar_phase_eV": {"HSE06": [-0.1, 0.2]}, "lowest_sites_found": [{"what": "anion vacancy", "bonded_sites": ["Ba", "Hf", "Hf"], "nearest_dopant_A": 2.0, "nearest_vacancy_A": 6.5}, {"what": "anion vacancy", "bonded_sites": ["Ba", "Hf", "Hf"], "nearest_dopant_A": 2.0, "nearest_vacancy_A": 6.5}]}, "tetragonal (P4₂/nmc)": {"search": "PET-MAD relaxed 27 starts, of which 27 kept this phase, and r²SCAN+rVV10 refined 4.", "r²SCAN+rVV10": {"a_b_c_A": [5.154, 5.084, 5.181], "angles_deg": [88.4, 90.5, 90.6], "volume_per_cation_site_A3": 33.92, "by_element": {"Ba": {"coordination": 7.4, "bond_A": 2.613, "bader_charge_e": 1.55}, "Hf": {"coordination": 6.6, "bond_A": 2.135, "bader_charge_e": 2.73}, "O": {"coordination": 3.3, "bond_A": 2.14, "bader_charge_e": -1.37}}, "mean_stress_in_the_plane_GPa": 0.8, "rms_shift_from_the_pure_phase_A": 0.41, "share_of_Hf_and_Zr_with_eight_bonds_of_those_that_vacancies_allow": 0.36}, "r²SCAN": {"a_b_c_A": [5.167, 5.099, 5.201], "angles_deg": [88.4, 90.5, 90.7]}, "PBEsol": {"a_b_c_A": [5.15, 5.084, 5.177], "angles_deg": [88.4, 90.5, 90.7]}, "LDA": {"a_b_c_A": [5.106, 5.04, 5.126], "angles_deg": [88.4, 90.6, 90.6]}, "gap_eV": {"r²SCAN+rVV10": 4.72, "r²SCAN": 4.74, "PBEsol": 4.18, "LDA": 4.15, "HSE06": 5.89}, "last_filled_and_first_empty_levels'_shifts_from_the_polar_phase_eV": {"HSE06": [-0.13, 0.31]}, "lowest_sites_found": [{"what": "anion vacancy", "bonded_sites": ["Ba", "Hf", "Hf", "Hf"], "nearest_dopant_A": 2.1, "nearest_vacancy_A": 5.7}, {"what": "anion vacancy", "bonded_sites": ["Ba", "Hf", "Hf", "Hf"], "nearest_dopant_A": 2.1, "nearest_vacancy_A": 5.7}]}, "non-polar orthorhombic (Pbcn)": {"search": "PET-MAD relaxed 6 starts, of which 0 kept this phase, and r²SCAN+rVV10 refined 1.", "not_found": "In r²SCAN+rVV10 it distorted past our own limits for counting it as that phase. It ended 0.34 Å rms from the pure Pbcn phase, with 2 atoms over 0.7 Å from its sites, and 41% of the way to the monoclinic phase. That end lies at +62.6 meV per formula unit from the polar phase."}, "best-oriented polar": {"search": "PET-MAD relaxed 20 starts, of which 20 kept this phase, and r²SCAN+rVV10 refined 3.", "r²SCAN+rVV10": {"a_b_c_A": [5.28, 5.011, 5.101], "volume_per_cation_site_A3": 33.73, "by_element": {"Ba": {"coordination": 6.7, "bond_A": 2.599, "bader_charge_e": 1.53}, "Hf": {"coordination": 6.5, "bond_A": 2.125, "bader_charge_e": 2.72}, "O": {"coordination": 3.2, "bond_A": 2.125, "bader_charge_e": -1.36}}, "mean_stress_in_the_plane_GPa": -0.2}, "r²SCAN": {"a_b_c_A": [5.296, 5.028, 5.119]}, "PBEsol": {"a_b_c_A": [5.274, 5.014, 5.1]}, "LDA": {"a_b_c_A": [5.227, 4.97, 5.051]}, "gap_eV": {"r²SCAN+rVV10": 4.37, "r²SCAN": 4.41, "PBEsol": 3.81, "LDA": 3.78, "HSE06": 5.44}, "last_filled_and_first_empty_levels'_shifts_from_the_polar_phase_eV": {"HSE06": [0.0, 0.0]}}}, "r²SCAN+rVV10_structure_of_the_polar_phase": {"cell_A": [[10.559, -0.005, -0.006], [0.003, 10.021, -0.006], [0.003, -0.005, 10.201]], "fractional_positions": {"Ba": "0.9919 0.9644 0.9911; 0.2574 0.4681 0.2392", "Hf": "0.0196 0.0131 0.4964; 0.9802 0.2445 0.2467; 0.9801 0.2470 0.7517; 0.0122 0.5214 0.0023; 0.0200 0.5087 0.4996; 0.9892 0.7405 0.2603; 0.9890 0.7335 0.7289; 0.2318 0.0200 0.2565; 0.2347 0.0075 0.7455; 0.2550 0.2334 0.9792; 0.2668 0.2396 0.5097; 0.2320 0.5115 0.7505; 0.2702 0.7474 0.0009; 0.2699 0.7432 0.4972; 0.5145 0.0163 0.0039; 0.5201 0.0104 0.5037; 0.5020 0.2353 0.2613; 0.4846 0.2448 0.7532; 0.5098 0.5114 0.9964; 0.5155 0.5158 0.4994; 0.4831 0.7489 0.2529; 0.4827 0.7449 0.7501; 0.7414 0.0127 0.2478; 0.7341 0.0144 0.7479; 0.7640 0.2485 0.0012; 0.7712 0.2449 0.5014; 0.7337 0.5131 0.2565; 0.7316 0.5120 0.7523; 0.7458 0.7367 0.0127; 0.7659 0.7459 0.5037", "O": "0.1456 0.1673 0.1330; 0.1205 0.1600 0.3771; 0.1305 0.1460 0.6235; 0.1213 0.1568 0.8640; 0.0388 0.4166 0.1730; 0.1819 0.4103 0.4709; 0.0601 0.4218 0.6948; 0.1854 0.4210 0.9461; 0.1142 0.6811 0.1112; 0.1184 0.6485 0.3788; 0.1346 0.6489 0.6212; 0.1138 0.6534 0.8674; 0.0646 0.9245 0.2351; 0.1944 0.9243 0.4503; 0.0629 0.9139 0.6921; 0.2071 0.9116 0.9199; 0.3862 0.1394 0.1240; 0.3739 0.1110 0.3742; 0.3874 0.1088 0.6253; 0.3695 0.1034 0.8716; 0.4268 0.3478 0.4237; 0.3142 0.3368 0.6937; 0.4264 0.3439 0.9322; 0.3946 0.6297 0.1146; 0.3806 0.6190 0.3806; 0.3810 0.6044 0.6262; 0.3644 0.6103 0.8724; 0.3214 0.8598 0.1762; 0.4352 0.8506 0.4287; 0.3213 0.8408 0.6776; 0.4488 0.8446 0.9284; 0.6343 0.1462 0.1276; 0.6258 0.1437 0.3790; 0.6343 0.1517 0.6268; 0.6114 0.1462 0.8793; 0.5370 0.4119 0.1792; 0.6761 0.4087 0.4284; 0.5661 0.4160 0.6843; 0.6800 0.4180 0.9314; 0.6288 0.6399 0.1320; 0.6202 0.6513 0.3781; 0.6332 0.6479 0.6280; 0.6139 0.6479 0.8773; 0.5751 0.9115 0.1764; 0.6879 0.9126 0.4293; 0.5698 0.9122 0.6790; 0.7052 0.9168 0.9333; 0.8746 0.1205 0.1284; 0.8712 0.1052 0.3762; 0.8846 0.1087 0.6222; 0.8528 0.1291 0.8639; 0.7994 0.3432 0.1851; 0.9304 0.3451 0.4272; 0.8139 0.3474 0.6749; 0.9234 0.3598 0.9240; 0.8715 0.6077 0.1248; 0.8652 0.6095 0.3750; 0.8800 0.6018 0.6237; 0.8692 0.6491 0.8791; 0.8267 0.8472 0.1719; 0.9372 0.8351 0.4505; 0.8194 0.8438 0.6872"}}, "notes_on_the_results": {"doubts": ["The cell that is listed as the monoclinic phase is strongly distorted, and lies 34% of the way to the tetragonal phase.", "The cell that is listed as tetragonal is so only on average. It has distorted with the cell's own period, and only 36% of the Hf and Zr that could have eight bonds keep them. An undistorted tetragonal phase would lie higher."]}, "run_times": ["one phase's search with PET-MAD, and its r²SCAN+rVV10 relaxations in our DFT code, 5 runs (94 atoms): 995 to 1,939 s each on 4 vCPUs (AMD EPYC).", "one phase's search with PET-MAD, and its r²SCAN+rVV10 relaxations in our DFT code, 5 runs (94 atoms): 2,187 to 3,698 s each on 8 vCPUs (AMD EPYC).", "tighter r²SCAN+rVV10 relaxations of the phases in our DFT code, 6 runs (94 atoms): 53 to 87 s each on 8 vCPUs (AMD EPYC, AMD EPYC 9755).", "one phase's r²SCAN+rVV10 relaxations in our DFT code as a clamped film, with starts and steps from PET-MAD, 6 runs (94 atoms): 150 to 491 s each on 8 vCPUs (AMD EPYC, AMD EPYC 9755, Intel Xeon).", "r²SCAN+rVV10 single points in our DFT code, with a search for lower electronic states and Bader charges (94 atoms): 1,819 s on 8 vCPUs (AMD EPYC 9755).", "the phases, bands and saddle relaxed again in r²SCAN, in our DFT code, with steps from PET-MAD (94 atoms): 922 s on 8 vCPUs (AMD EPYC 9755).", "tighter r²SCAN relaxations of the phases in our DFT code (94 atoms): 345 s on 8 vCPUs (AMD EPYC 9755).", "r²SCAN single points in our DFT code, with a search for lower electronic states (94 atoms): 1,026 s on 8 vCPUs (AMD EPYC 9755).", "the phases, bands and saddle relaxed again in PBEsol, in our DFT code, with steps from PET-MAD (94 atoms): 837 s on 8 vCPUs (AMD EPYC 9755).", "tighter PBEsol relaxations of the phases in our DFT code (94 atoms): 230 s on 8 vCPUs (AMD EPYC 9755).", "PBEsol single points in our DFT code, with a search for lower electronic states (94 atoms): 178 s on 8 vCPUs (AMD EPYC 9755).", "the phases, bands and saddle relaxed again in LDA, in our DFT code, with steps from PET-MAD (94 atoms): 905 s on 8 vCPUs (AMD EPYC 9755).", "tighter LDA relaxations of the phases in our DFT code (94 atoms): 225 s on 8 vCPUs (AMD EPYC 9755).", "LDA single points in our DFT code, with a search for lower electronic states (94 atoms): 194 s on 8 vCPUs (AMD EPYC 9755).", "HSE06 single points in our DFT code, with a search for lower electronic states (94 atoms): 63 s on one H100."]}